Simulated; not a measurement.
{"formula": "AgMg2WO6", "space_group": "P2_1/c", "property": "band gap and magnetic moments under pressure", "method": {"name": "r²SCAN, from cells of slightly less and more volume with the shape and atoms relaxed, at 0 K", "program": "dft", "known_error": "In our tests of r²SCAN on nine mostly stiff crystals without moments, the gap's dE/d ln V was on average 1.0 eV from the measured one and its dE/dP 7 meV per GPa, though a soft crystal's error per GPa can be many times that, and those tests say nothing of a magnet's slopes."}, "notes": ["The slopes leave out spin–orbit coupling, which can change them.", "The remaining notes are on the crystal's structure and ground state.", "r²SCAN can choose the wrong magnetic order, or give one to a crystal that really has none."], "caution": "Some of these results are doubtful; see the notes after them.", "structure": {"cell": {"a": 5.133, "b": 5.313, "c": 9.688, "beta": 121.1}, "sites": [["Ag", "2a", 0, 0, 0], ["Mg", "4e", 0.2109, 0.0276, 0.713], ["W", "2d", 0.5, 0, 0.5], ["O", "4e", 0.1547, 0.1683, 0.4744], ["O", "4e", 0.2132, 0.729, 0.3731], ["O", "4e", 0.4516, 0.1505, 0.3093]], "relaxed_in": "r²SCAN", "starting_structure": "a calculated one from the Materials Project"}, "values": {"gap_slope_with_pressure_meV_per_GPa": 4.0, "gap_slope_with_log_volume_eV": -0.53, "least_direct_gap_slope_with_log_volume_eV": -0.51, "log_moment_slope_with_log_volume": 0.45, "hydrostatic_bulk_modulus_GPa": 131}, "ground_state": {"method": "r²SCAN", "program": "dft", "energy_above_hull_meV_per_atom": 111, "band_gap_eV": 0.56, "band_gap_with_spin_orbit_eV": 0.56, "magnetic_order": "antiferromagnetic"}, "notes_on_the_results": {"notes": ["With 2% less and more volume (steps of 0.02 in ln V), and the shape and atoms relaxed, in the same magnetic order, the pressure changes by +2.73 and −2.49 GPa, which is a bulk modulus of 131 GPa. Each 1% of volume changes a by 0.25%, b by 0.17% and c by 0.48%, and the angles too.", "The r²SCAN gap changes by +9 meV when squeezed and by −12 meV when stretched, so dE/d ln V is −0.53 eV and dE/dP is 4.0 meV per GPa.", "The least direct gap changes by +9 meV when squeezed and by −12 meV when stretched, so its dE/d ln V is −0.51 eV and its dE/dP is 3.9 meV per GPa.", "The integral of the spin density's size, which is 0.10 μB per atom, changes by −0.92% when squeezed and by +0.88% when stretched, so d ln m/d ln V is 0.45.", "A slope of under 1 eV in the volume is within the method's error, so even its sign is unsure.", "The remaining notes are on the crystal's structure and ground state.", "Another structure of this formula, one from the Materials Project in space group P1, lies 14 meV per atom below the crystal.", "Without a U, the gap in r²SCAN of a compound with moments on an open d shell can be several times too narrow."]}, "run_times": {"this_property": ["r²SCAN relaxation in a fixed cell, 7 runs (40 atoms, 96 k-points, spin-polarised): from 30 s (2 steps) to 2.7 min (5 steps) on 16 vCPUs, summing to 14 min.", "r²SCAN single point with band energies, 3 runs (40 atoms, 96 k-points, bands at 38 k-points, spin-polarised): 56 to 90 s each on 16 vCPUs (Intel Xeon), summing to 3.7 min.", "Together these used 4.6 vCPU-hours."]}}